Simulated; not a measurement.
{"formula": "Zn(H2PO2)2", "space_group": "Pmma", "property": "spin–orbit splittings at the band edges", "method": {"name": "r²SCAN with spin–orbit coupling", "program": "dft", "known_error": "In our tests on 11 semiconductors with no atom heavier than tellurium, r²SCAN's split-off energies were typically 5% under the measured ones (in Carrier and Wei, arXiv:cond-mat/0403409), while its gaps are usually too narrow, and its spin splittings have had only one test against measurement (Sakano et al., arXiv:1205.3005)."}, "notes": ["The bands, and so the gap, were made self-consistent with spin–orbit coupling, with no atom moved.", "The crystal has an inversion, which with time reversal keeps every level twofold, so no band's spins are split.", "Coordinates of k are in the reciprocal axes of the conventional cell.", "The remaining notes are on the crystal's structure and ground state.", "The gap in r²SCAN+rVV10 is typically 20 to 30% too narrow, by our tests."], "values": {"r²SCAN_gap_without_the_coupling_eV": 4.71, "r²SCAN_gap_with_the_coupling_eV": 4.71, "valence_top_at": "zone-boundary point k = (0, 0, 0.5)", "conduction_bottom_at": "Γ", "valence_spin_splitting_meV": 0, "valence_spin_splitting_coefficient_α_eV_Å": 0, "conduction_spin_splitting_meV": 0, "conduction_spin_splitting_coefficient_α_eV_Å": 0}, "structure": {"cell": {"a": 6.372, "b": 5.358, "c": 7.234}, "sites": [["Zn", "2a", 0, 0, 0], ["H", "4j", 0.0736, 0.5, 0.2624], ["H", "4k", 0.25, 0.2074, 0.5], ["P", "2e", 0.25, 0, 0.6196], ["P", "2f", 0.25, 0.5, 0.1456], ["O", "4i", 0.0461, 0, 0.7271], ["O", "4k", 0.25, 0.2612, 0.0318]], "relaxed_in": "r²SCAN+rVV10", "starting_structure": "a calculated one from the Materials Project"}, "ground_state": {"method": "r²SCAN+rVV10", "program": "dft", "energy_above_hull_meV_per_atom": 47, "magnetic_order": "none"}, "notes_on_the_results": {"notes": ["Without the coupling, neither edge is a threefold level that lies clear of the other bands, so no split-off energy is given."]}, "run_times": {"this_property": ["r²SCAN single point, 2 runs (22 atoms): 8 s (48 k-points) and 18 s (160 k-points) on 4 vCPUs (AMD EPYC).", "r²SCAN single point with band energies (22 atoms, 48 k-points, bands at 72 k-points): 10 s on 16 vCPUs (AMD EPYC).", "r²SCAN single point with band energies, 2 runs (22 atoms, 48 k-points): 10 s (bands at 7 k-points) and 12 s (bands at 15 k-points) on 4 vCPUs (AMD EPYC).", "r²SCAN+SOC single point with band energies (22 atoms, 48 k-points, with a search for the band edges over many further k-points): 9 s on 16 vCPUs (AMD EPYC).", "Together these used 8.3 vCPU-minutes."]}}